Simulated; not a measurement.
{"formula": "BaAsN", "space_group": "C2/m", "property": "plasma frequency and Fermi velocity", "method": {"name": "r²SCAN+rVV10", "program": "The DFT code and BoltzTraP2 26.3.1", "known_error": "In our tests on 28 metals, its plasma frequencies missed the measured ones by 13% in the median and were mostly too high, most of all in the magnets Fe and FeSn, at 1.7 and 2.6 times the measured."}, "notes": ["BoltzTraP2 interpolated the bands from 7687 irreducible k-points. The sums over the Fermi surface are at 300 K, without spin–orbit coupling. The plasma frequency is Drude's, unscreened. All electrons are taken to have one mean free path λ, which isn't calculated. Correlations that make electrons heavier are left out."], "values": {"plasma_frequency_eV": 3.18, "rms_fermi_velocity_1e5_m_per_s": 4.49, "resistivity_times_mean_free_path_1e-16_ohm_m2": 26.6, "lowest_plasma_frequency_eV": 1.14, "highest_plasma_frequency_eV": 3.95, "resistivity_times_mean_free_path_along_best_axis_1e-16_ohm_m2": 17.4, "resistivity_times_mean_free_path_along_worst_axis_1e-16_ohm_m2": 107}, "structure": {"cell": {"a": 16.387, "b": 4.512, "c": 4.461, "beta": 94.96}, "sites": [["Ba", "4i", 0.1354, 0, 0.4647], ["As", "4i", 0.2883, 0, 0.0117], ["N", "4i", 0.023, 0, 0.9074]], "relaxed_in": "r²SCAN+rVV10", "starting_structure": "a calculated one from the Alexandria database"}, "ground_state": {"method": "r²SCAN+rVV10", "program": "dft", "energy_above_hull_meV_per_atom": 87, "magnetic_order": "none"}, "notes_on_the_results": {"notes": ["The plasma frequency is 3.95 eV along b, 3.66 along c and 1.14 normal to the bc plane, with a root mean square of 3.18. On their own k-mesh, these sums have 0.52 states per eV and atom at the Fermi level.", "The resistivity times λ is 17.4 × 10⁻¹⁶ Ω m² at 2° from c, 21.9 along b and 107 at 2° from the normal to the bc plane, with a harmonic mean of 26.6."]}, "run_times": {"this_property": ["r²SCAN+rVV10 single point with band energies, 10 runs (6 atoms, 280 k-points): from 5 s (bands at 320 k-points) to 33 s (bands at 2,646 k-points) on 16 vCPUs, summing to 2.1 min.", "BoltzTraP2, band interpolation and Boltzmann transport, 4 runs (6 atoms, 3 bands): from 3 s (128 irreducible k-points) to 33 s (2,646 irreducible k-points) on 4 vCPUs (AMD EPYC), summing to 47 s.", "BoltzTraP2, band interpolation and Boltzmann transport (6 atoms, 3 bands, 7,687 irreducible k-points): 3.4 min on 32 vCPUs (AMD EPYC).", "Together these used 2.4 vCPU-hours."]}}